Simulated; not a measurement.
{"formula": "Sc2GeO5", "space_group": "C2/c", "property": "vacancy", "of": {"defect": "Sc vacancy", "site": ["Sc", "8f", 0.1548, 0.3512, 0.9382], "charge": 0}, "method": {"name": "r²SCAN supercell, relaxed in a fixed cell", "program": "dft", "known_error": "In 25 pure metals the vacancy's energy was 0.3 eV from the measured one on average and up to 1.1 eV off, and five vacancies other than O's in compounds with a gap were 0.2 to 1.1 eV too low; no alloy or metallic compound was checked, and of magnetic compounds only two oxides, whose O vacancies were 0.3 and 0.9 eV too high."}, "notes": ["It is in a supercell of 96 atoms that repeats every 10.5 Å.", "In the compound the chemical potential of Sc is at most its element's, and wherever it is lower, the vacancy costs less by as much.", "Only the neutral defect was calculated, though in a crystal with a gap a charged one may cost less.", "An element's sites are numbered in the order in which the structure lists them.", "The remaining notes are on the crystal's structure and ground state.", "The gap in r²SCAN is typically 20 to 30% too narrow, by our tests."], "caution": "Some of these results are doubtful; see the notes after them.", "values": {"formation_energy_with_its_atom_put_in_its_element_eV": 14.36, "the_same_with_no_atom_moved_eV": 15.81, "element_as": "hcp Sc (space group P6_3/mmc, ferromagnetic in r²SCAN, unlike the real metal; the moments lower that metal by about 40 meV per Sc atom)", "change_of_net_moment_muB": 1.0}, "structure": {"cell": {"a": 10.918, "b": 10.491, "c": 10.655, "beta": 93.48}, "sites": [["Sc", "8f", 0.0113, 0.1405, 0.4299], ["Sc", "8f", 0.1548, 0.3512, 0.9382], ["Sc", "8f", 0.1767, 0.3152, 0.2454], ["Ge", "4e", 0, 0.8564, 0.25], ["Ge", "8f", 0.1674, 0.3938, 0.544], ["O", "4e", 0, 0.237, 0.25], ["O", "8f", 0.0128, 0.0482, 0.6149], ["O", "8f", 0.0319, 0.3065, 0.5466], ["O", "8f", 0.1366, 0.2305, 0.7805], ["O", "8f", 0.1537, 0.4557, 0.1135], ["O", "8f", 0.1663, 0.2026, 0.075], ["O", "8f", 0.1761, 0.4536, 0.3881], ["O", "8f", 0.1971, 0.1775, 0.3962]], "relaxed_in": "r²SCAN", "starting_structure": "a calculated one from the Materials Project"}, "ground_state": {"method": "r²SCAN", "program": "dft", "energy_above_hull_meV_per_atom": 0, "magnetic_order": "none"}, "notes_on_the_results": {"notes": ["Of the sites that DFT relaxed, the cheapest is Sc2.", "Relaxing moves the nearest atoms: 6 O by between 0.74 Å inwards and 0.28 Å outwards. That counts only the distance from the site, and the whole move is up to 1.37 Å. The distances that shorten by 0.4 Å or more, to under 3.6 Å, are 1 O–O from 2.69 to 1.35 Å, 1 O–Sc from 3.92 to 2.99 Å, 1 O–Sc from 4.47 to 3.20 Å, 1 Ge–O from 3.96 to 3.55 Å, 1 O–O from 3.34 to 2.80 Å and 1 O–O from 4.02 to 2.91 Å.", "The crystal's gap in r²SCAN is 4.94 eV, and the vacancy leaves 2.0 electrons in it, about 0.3 eV above the valence band, and 1.0 empty states in it, about 1.6 eV above the valence band. Further empty levels lie down to about 0.3 eV under the conduction band, and further filled levels lie up to about 0.2 eV above the valence band.", "Many real oxides, nitrides and halides trap a hole on one or two anions beside a cation's vacancy, and a functional without exact exchange tends to spread it. So such a vacancy's empty levels may lie much deeper in the gap, and nothing here shows that it is a shallow acceptor.", "A learned potential (PET-OMat) gave DFT its first guesses. It also pushed the atoms around this vacancy to look for other minima, and found 12 low ones. One of those led DFT to the form that counts. Such a search can miss a still lower one. 12 further starting structures for DFT had a new bond between two of the vacancy's anions. Those gave no clearly lower form. Also relaxed: Sc1 from a pushed guess, 0.16 eV higher (its largest move is O's 2.05 Å, its shortest new contact is O–O at 1.33 Å and its highest filled level lies about 0.6 eV above the valence band); Sc3 from a pushed guess, 0.21 eV higher (its largest move is O's 2.72 Å and its shortest new contact is O–O at 1.33 Å); Sc2 from another pushed guess, 0.25 eV higher (its largest move is O's 1.58 Å, its shortest new contact is O–O at 1.33 Å and its highest filled level lies about 0.4 eV above the valence band); Sc2 from another pushed guess, 0.30 eV higher; Sc1 from another pushed guess, 0.30 eV higher; Sc2 from another pushed guess, 0.34 eV higher; Sc2 from another pushed guess, 0.40 eV higher; Sc2 from another pushed guess, 0.48 eV higher; Sc3 from a starting structure with bonded anions, 0.48 eV higher; Sc1 from another pushed guess, 0.51 eV higher; Sc1 from another pushed guess, 0.54 eV higher; Sc1 from another pushed guess, 0.64 eV higher; and 16 more.", "The remaining notes are on the crystal's structure and ground state.", "Learned potentials relaxed some other structures of this formula and put them higher, and DFT didn't calculate them, so one may still be lower."]}, "run_times": {"this_property": ["The learned potential PET-OMat, relaxations of a supercell with a vacancy (95 atoms, 3 defect positions): 3.2 min on 16 vCPUs (Intel Xeon).", "r²SCAN relaxation in a fixed cell, 83 runs (4 k-points): from 31 s (95 atoms, 7 steps) to 3.7 min (95 atoms, spin-polarised, 22 steps) on 16 vCPUs (AMD EPYC), summing to 1.8 h.", "r²SCAN single point, 92 runs (95 atoms, spin-polarised): from 24 s (4 k-points) to 1.9 min (16 k-points) on 16 vCPUs, summing to 68 min.", "r²SCAN single point, 2 runs (48 atoms): 11 s (8 k-points) and 24 s (32 k-points) on 4 vCPUs (Intel Xeon 6975P-C).", "Together these used 48 vCPU-hours.", "Its runs, timed or not, include those on the perfect crystal, but not any shared ones behind its element's energy."]}}